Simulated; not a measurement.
{"formula": "SrRh4B", "space_group": "P6/mmm", "property": "orbital make-up of the electronic states", "method": {"name": "r²SCAN, with Löwdin's projections of the states", "program": "our DFT code", "known_error": "In our tests on 61 crystals, our DFT code and VASP agreed within 0.05 eV on a centre and 1 point on a share nine times in ten, but another choice of orbitals often changes a share by 10 to 60% of itself, and typically moves a centre by 0.1 eV, or by 0.3 for an early metal's d and 0.7 for a metal's p."}, "notes": ["Our DFT code projects the states on free atoms' orbitals, made orthogonal by Löwdin's method, and our own script averages over energy, so counts and shares are approximate.", "A shell's centre is the mean energy of the middle 80% of its filled states, over all its element's atoms, and its marks are the means around their 10% and 90% points. Its count includes its share of the bonds, so a formally empty shell has one too.", "Energies are from the Fermi level, and states are counted down to −12 eV, or −17 for B 2p. A shell may have gaps between its marks, so its centre is a mean and needn't be a level. Weight in a distant band can pull a mark far out, and the centre too.", "Densities of states are of both spins, and are converged to about 5%, except beside narrow peaks and in dips. Those at the Fermi level are averaged over about 0.1 eV, so beside a steep edge they take in its tail.", "The rest of the states lies in shells that aren't named, such as most elements' outer s, or in no orbital, as between the atoms. Most metals' empty p shells aren't projected on, so their neighbours' counts and shares take in part of that weight.", "The empty d shell of Sr is projected on for the shares, and not for the counts.", "The d shell of Sr is wide enough to take in part of the neighbours' states, so its weight at the Fermi level can be too high."], "structure": {"cell": {"a": 5.497, "c": 7.186}, "sites": [["Sr", "1a", 0, 0, 0], ["Sr", "1b", 0, 0, 0.5], ["Rh", "2c", "1/3", "2/3", 0], ["Rh", "6i", 0.5, 0, 0.2995], ["B", "2d", "1/3", "2/3", 0.5]], "relaxed_in": "r²SCAN", "starting_structure": "a calculated one from the Alexandria database"}, "values": {"filled_shells": {"Rh 4d": {"electrons_per_atom": 8.3, "centre_eV": -2.48, "lower_mark_eV": -4.8, "upper_mark_eV": -0.6}, "B 2p": {"electrons_per_atom": 2.4, "centre_eV": -4.41, "lower_mark_eV": -6.0, "upper_mark_eV": -1.6}}, "states_at_the_fermi_level_per_eV_per_atom": 1.01, "mean_states_per_eV_per_atom_in_ranges_from_the_fermi_level": {"−1.5 to 0 eV": 1.28, "−0.3 to 0 eV": 0.93, "0 to 0.3 eV": 0.87, "0 to 1.5 eV": 0.54}, "shares_at_the_fermi_level_percent": {"Rh 4d": 85, "Sr 4d": 4, "B 2p": 3, "the rest": 8}, "states_at_the_fermi_level_per_eV_per_atom_of_its_element": {"Sr 4d": 0.24, "Rh 4d": 1.29, "B 2p": 0.2}}, "ground_state": {"method": "r²SCAN", "program": "our DFT code", "energy_above_hull_meV_per_atom": 47, "magnetic_order": "none"}, "notes_on_the_results": {"notes": ["Within 1.5 eV of the Fermi level the density of states, per eV and atom and averaged over about 0.1 eV, is highest (1.83) at −1.05 eV. Within 1.5 eV of the Fermi level it is lowest (0.21) at +1.45 eV."]}, "run_times": {"this_property": ["Our DFT code, r²SCAN single point with density of states, 2 runs (12 atoms, 320 k-points, 1,764-point k-mesh for the density of states): 12 s each on 16 vCPUs (AMD EPYC).", "Of these, the runs added for the analysis of the shells (methods run: r²SCAN) used 3.2 vCPU-minutes.", "Of these, the runs added for the analysis of the Fermi level (methods run: r²SCAN) used 3.2 vCPU-minutes.", "A calculation may also rest on runs that weren't added for it."]}}